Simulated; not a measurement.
{"series": "Loss of OtBu from MCp2(OtBu)2 as a radical, in the gas", "what_changes": "the central atom, M", "about": "These values are gathered from the members' own records, and the series may have further members that aren't given here. A pair of members is compared in the methods that have both. The methods disagree on it if two put it in opposite orders, each by more than any stated margin, and it's otherwise too close to tell if one is within that margin. Signs are counted likewise. A percentage is null where the mean size is within the margin. Agreement between methods doesn't show that they're right.", "quantities": [{"quantity": "the reaction's enthalpy at 298 K, in kJ/mol", "methods_and_checks": ["Single points, in Gaussian bases, on PBE0-D3(BJ) structures, with shared vibrational and spin–orbit terms. CCSD(T) is in a triple-zeta basis, with MP2's correction to quadruple zeta. A member may never have been made. The check that follows covers only the members that are marked as within it. On 30 measured transition metals' bond enthalpies (nearly all to F, Cl or methyl, and none of them to Zr or Hf), ωB97M-V is off by a mean of 18 kJ/mol (4.8%), and passes the marks that were set beforehand."], "members": [{"member": "TiCp2(OtBu)2", "ωB97M-V": 250.2, "PBE0-D3(BJ)": 249.5, "r²SCAN-D4": 273.8, "ωB97M(2)": 283.4}, {"member": "ZrCp2(OtBu)2", "ωB97M-V": 398.4, "PBE0-D3(BJ)": 379.1, "r²SCAN-D4": 378.8, "ωB97M(2)": 404.0}, {"member": "HfCp2(OtBu)2", "ωB97M-V": 424.5, "PBE0-D3(BJ)": 401.8, "r²SCAN-D4": 399.7, "ωB97M(2)": 427.8}], "agreement": {"margin": 4.0, "all methods": {"on_each_member's_sign": {"agree": 3, "disagree": 0}, "on_each_pair's_order": {"agree": 3, "disagree": 0}}, "PBE0-D3(BJ) against ωB97M-V": {"on_each_member's_sign": {"agree": 3, "disagree": 0}, "on_each_pair's_order": {"agree": 3, "disagree": 0}, "mean_difference": -14.2, "mean_absolute_difference_as_percent_of_the_mean_size": 4.0, "mean_absolute_difference_in_changes_between_members_as_percent_of_their_mean_size": 12.6}, "r²SCAN-D4 against ωB97M-V": {"on_each_member's_sign": {"agree": 3, "disagree": 0}, "on_each_pair's_order": {"agree": 3, "disagree": 0}, "mean_difference": -6.93, "mean_absolute_difference_as_percent_of_the_mean_size": 6.3, "mean_absolute_difference_in_changes_between_members_as_percent_of_their_mean_size": 27.8}, "ωB97M(2) against ωB97M-V": {"on_each_member's_sign": {"agree": 3, "disagree": 0}, "on_each_pair's_order": {"agree": 3, "disagree": 0}, "mean_difference": 14.0, "mean_absolute_difference_as_percent_of_the_mean_size": 3.9, "mean_absolute_difference_in_changes_between_members_as_percent_of_their_mean_size": 17.2}}}, {"quantity": "the length of the bond that breaks, in Å", "methods_and_checks": ["Relaxed in PBE0-D3(BJ), in the DFT code. On 33 measured gas-phase bond lengths, PBE0-D3(BJ) is off by a mean of 0.009 Å (0.5%), and passes the marks that were set beforehand."], "members": [{"member": "TiCp2(OtBu)2", "PBE0-D3(BJ)": 1.829}, {"member": "ZrCp2(OtBu)2", "PBE0-D3(BJ)": 1.933}, {"member": "HfCp2(OtBu)2", "PBE0-D3(BJ)": 1.927}]}]}